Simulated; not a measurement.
{"formula": "SrCoRuO6", "space_group": "P312", "property": "surface energy and band edges", "of": {"face": "(1 1 -2 0)", "termination": "half a plane of O, with half a plane of O at 0.55 Å and O at 0.99 Å beneath it as cut"}, "method": {"name": "r²SCAN+U (U = 2.3 eV on Co) on a slab, with HSE06 for the band edges that are marked so", "program": "dft", "known_error": "Magnets with a gap are untested, and on ten faces of other crystals ionisation energies were on average 0.8 eV too low in r²SCAN and 0.4 eV off in HSE06, and up to 1.7 and 1.1 too low. No slab in those tests had a U."}, "notes": ["The slab was started in the crystal's magnetic order, and no other was tried at the face.", "The moments are sizes, for each element's outermost atoms, however deep those lie. Each is within a sphere whose radius is about 0.4 of its atom's shortest bond, so a change in that bond at the face changes the value by that alone.", "The cut isn't flat, but goes round some atoms.", "The cut breaks 8.7 Co–O (1.86 Å) and 8.7 Sr–O (2.53 Å) bonds per nm², for the two new faces together.", "With a U, the d or f electrons at a face may have several states, and no other was sought.", "The slab is bare and stoichiometric. A learned potential (PET-OMat) chose its cut and starting positions, from which r²SCAN+U relaxed it, with its middle held. A reconstruction may have been missed.", "The remaining notes are on the crystal's structure and ground state.", "r²SCAN+U can choose the wrong magnetic order, or give one to a crystal that really has none."], "caution": "Some of these results are doubtful; see the notes after them.", "structure": {"cell": {"a": 5.022, "c": 5.294}, "sites": [["Sr", "1a", 0, 0, 0], ["Co", "1d", "1/3", "2/3", 0.5], ["Ru", "1f", "2/3", "1/3", 0.5], ["O", "6l", 0.0028, 0.3909, 0.698]], "relaxed_in": "r²SCAN+U (U = 2.3 eV on Co)", "starting_structure": "a calculated one from the Alexandria database", "slab": {"atoms": 126, "thickness_A": 17.6, "surface_cell": {"a": 8.7, "b": 10.59, "gamma": 90.0}}}, "values": {"surface_energy_J_per_m2": 0.95, "ionisation_energy_eV": 5.8, "electron_affinity_eV": 5.4, "ionisation_energy_hse06_eV": 6.55, "electron_affinity_hse06_eV": 5.45, "gap_at_face_eV": 0.4, "tensile_surface_stress_averaged_over_directions_N_per_m": -0.9, "outer_atoms_move_out_from_slab_middle_A": {"O": -0.2}, "moment_within_spheres_of_topmost_atoms_μB": {"Ru": 0.05}, "their_moment_within_spheres_in_the_crystal_μB": {"Ru": 0.58}}, "ground_state": {"method": "r²SCAN+U", "program": "dft", "energy_above_hull_meV_per_atom": 50, "magnetic_order": "antiferromagnetic"}, "notes_on_the_results": {"notes": ["The band edges in HSE06 rest on its gap for the crystal, of 1.11 eV. If this gap lies between the filled and the empty d levels of Co, HSE06 may overstate it, since in pyrite it sets such levels over 1 eV farther apart than GW does (Zhang and Jiang, 2021, Front. Chem. 9, 747972).", "Another cut of this face gives 0.7 J/m².", "The remaining notes are on the crystal's structure and ground state.", "The crystal has moments on Ru, which has no U, and in our tests on such compounds the gap in r²SCAN+U was typically a third of HSE06's.", "The ground state leaves out spin–orbit coupling, which is strong on Ru, and can change or remove the moments, and with them the order and any gap."]}, "run_times": {"this_property": ["The learned potential PET-OMat, first guess at the structure, which DFT may not use (18 atoms): 10 s on 4 vCPUs (AMD EPYC).", "The learned potential PET-OMat, screening and relaxations of candidate slabs, 4 runs: from 3.4 min (at most 96 atoms, 1 face) to 8.6 min (at most 200 atoms, 5 faces) on 16 vCPUs, summing to 21 min.", "r²SCAN+U relaxation in a fixed cell, 14 runs (spin-polarised, cell with vacuum): from 2.7 min (72 atoms, 10 k-points, 7 steps) to 26 min (126 atoms, 9 k-points, 14 steps) on 16 vCPUs, summing to 2.1 h.", "r²SCAN+U single point, 26 runs (spin-polarised): from 18 s (18 atoms, 180 k-points) to 20 min (108 atoms, 44 k-points, cell with vacuum) on 16 vCPUs, summing to 2.8 h.", "r²SCAN+U single point with band energies, 4 runs (bands at 14 k-points, spin-polarised, cell with vacuum): from 8.9 min (126 atoms, 12 k-points) to 22 min (162 atoms, 8 k-points) on 16 vCPUs, summing to 55 min.", "r²SCAN+U single point with band energies, 2 runs (18 atoms, bands at 1 k-point, spin-polarised): 18 s (32 k-points) and 28 s (108 k-points) on 4 vCPUs (Intel Xeon).", "HSE06 single point with band energies (18 atoms, 32 k-points, bands at 4 k-points, spin-polarised): 77 s on 16 vCPUs (AMD EPYC).", "HSE06 single point, 3 runs (4 k-points, spin-polarised, cell with vacuum): from 13 min (108 atoms) to 35 min (90 atoms) on 16 vCPUs, summing to 63 min.", "HSE06 single point, 3 runs (spin-polarised, cell with vacuum): from 24 min (108 atoms, 4 k-points) to 60 min (72 atoms, 8 k-points) on 32 vCPUs (Intel Xeon), summing to 1.9 h.", "Together these used 175 vCPU-hours.", "These runs were for 6 cuts of its faces together."]}}